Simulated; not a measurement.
{"formula": "LaFe2GeN", "space_group": "Cmcm", "property": "orbital make-up of the electronic states", "method": {"name": "r²SCAN, with Löwdin's projections of the states", "program": "our DFT code", "known_error": "In our tests on 61 crystals, our DFT code and VASP agreed within 0.05 eV on a centre and 1 point on a share nine times in ten, but another choice of orbitals often changes a share by 10 to 60% of itself, and typically moves a centre by 0.1 eV, or by 0.3 for an early metal's d and 0.7 for a metal's p."}, "notes": ["Our DFT code projects the states on free atoms' orbitals, made orthogonal by Löwdin's method, and our own script averages over energy, so counts and shares are approximate.", "A shell's centre is the mean energy of the middle 80% of its filled states, over all its element's atoms, and its marks are the means around their 10% and 90% points. Its count includes its share of the bonds, so a formally empty shell has one too.", "What a shell has below the lowest energy that is counted, as in the 2s bands of N, O and F, is left out, so its count can be short.", "Energies are from the Fermi level, and states are counted down to −12 eV, or −17 for Ge 4s. A shell may have gaps between its marks, so its centre is a mean and needn't be a level. Weight in a distant band can pull a mark far out, and the centre too.", "Densities of states are of both spins, and are converged to about 5%, except beside narrow peaks and in dips. Those at the Fermi level are averaged over about 0.1 eV, so beside a steep edge they take in its tail.", "The rest of the states lies in shells that aren't named, such as most elements' outer s, or in no orbital, as between the atoms. Most metals' empty p shells aren't projected on, so their neighbours' counts and shares take in part of that weight.", "The d shell of La is wide enough to take in part of the neighbours' states, so its weight in the filled states and at the Fermi level can be too high.", "The f shell of La is empty in the free atom, so its count is mixed in from other states, and its weight in the filled states and at the Fermi level depends much on the projection.", "The remaining notes are on the crystal's structure and ground state.", "r²SCAN can give a metal moments that are too large, or that the real one lacks, and can choose the wrong order."], "caution": "The crystal's structure or ground state is in some doubt; see the notes after the results.", "structure": {"cell": {"a": 3.774, "b": 11.144, "c": 7.387}, "sites": [["La", "4c", 0, 0.4567, 0.25], ["Fe", "8f", 0, 0.166, 0.0516], ["Ge", "4c", 0, 0.7306, 0.25], ["N", "4a", 0, 0, 0]], "relaxed_in": "r²SCAN", "starting_structure": "a calculated one from the Alexandria database"}, "values": {"filled_shells": {"La 5d": {"electrons_per_atom": 1.9, "centre_eV": -3.1, "lower_mark_eV": -7.1, "upper_mark_eV": -0.8}, "La 4f": {"electrons_per_atom": 0.2, "centre_eV": -2.23, "lower_mark_eV": -5.1, "upper_mark_eV": -0.5}, "Fe 3d": {"electrons_per_atom": 6.5, "centre_eV": -3.05, "lower_mark_eV": -5.0, "upper_mark_eV": -0.9}, "Ge 4s": {"electrons_per_atom": 1.4, "centre_eV": -9.3, "lower_mark_eV": -10.1, "upper_mark_eV": -5.8}, "Ge 4p": {"electrons_per_atom": 3.3, "centre_eV": -3.12, "lower_mark_eV": -5.3, "upper_mark_eV": -1.0}, "N 2p": {"electrons_per_atom": 4.1, "centre_eV": -4.01, "lower_mark_eV": -5.8, "upper_mark_eV": -1.8}}, "states_at_the_fermi_level_per_eV_per_atom": 0.066, "mean_states_per_eV_per_atom_in_ranges_from_the_fermi_level": {"−1.5 to 0 eV": 0.56, "−0.3 to 0 eV": 0.32, "0 to 0.3 eV": 0.22, "0 to 1.5 eV": 0.73}, "shares_at_the_fermi_level_percent": {"Fe 3d": 68, "La 5d": 11, "Ge 4p": 6, "N 2p": 5, "La 4f": 3, "Ge 4s": 1, "the rest": 6}, "states_at_the_fermi_level_per_eV_per_atom_of_its_element": {"La 5d": 0.037, "La 4f": 0.009, "Fe 3d": 0.11, "Ge 4s": 0.003, "Ge 4p": 0.02, "N 2p": 0.018}}, "ground_state": {"method": "r²SCAN", "program": "our DFT code", "energy_above_hull_meV_per_atom": 0, "magnetic_order": "antiferromagnetic"}, "notes_on_the_results": {"notes": ["Within 1.5 eV of the Fermi level the density of states, per eV and atom and averaged over about 0.1 eV, is highest (1.19) at +1.15 eV. Within 1.5 eV of the Fermi level it is lowest (0.066) at the Fermi level.", "The remaining notes are on the crystal's structure and ground state.", "The ground state's bands, in r²SCAN, touch or overlap only slightly, and that functional can close a real gap."]}, "run_times": {"this_property": ["Our DFT code, r²SCAN single point with density of states (20 atoms, 96 k-points, 918-point k-mesh for the density of states, spin-polarised): 79 s on 16 vCPUs (AMD EPYC)."]}}